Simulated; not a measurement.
{"formula": "C8H24AsGaSi2", "space_group": "P-1", "property": "effective masses", "method": {"name": "r²SCAN+rVV10 without spin–orbit coupling or phonons, as the bare bands' conductivity masses, averaged over each edge's carriers at 300 K", "program": "The DFT code and BoltzTraP2 26.3.1"}, "notes": ["A carrier's mass is the harmonic mean over directions.", "The distance to the next band is the least at one k-point, among the states within 0.1 eV of the edge.", "A density-of-states mass gives the effective density of states at 300 K, and can lie under the conductivity mass where a band isn't parabolic.", "Values are capped at 50 mₑ. A heavier mass is only rough, and the interpolation's noise can make it far too light.", "The remaining notes are on the crystal's structure and ground state.", "In a crystal of molecules, the gap in r²SCAN+rVV10 was typically 35 to 45% narrower than by G₀W₀ in our tests."], "caution": "Some of these results are doubtful; see the notes after them.", "values": {"electron_mass_mₑ": 0.53, "electron_masses_by_direction_mₑ": {"at 21° from [1−10]": 0.49, "at 19° from the normal to the ab plane": 0.54, "at 8° from [110]": 0.57}, "electron_density_of_states_mass_mₑ": 0.52, "effective_density_of_conduction_states_at_300_K_per_cm3": 9.4e+18, "conduction_bottom_at": "Γ", "distance_to_the_next_conduction_band_eV": 0.27, "hole_mass_mₑ": 16, "hole_masses_by_direction_mₑ": {"at 8° from b": 6.6, "at 12° from the normal to the ab plane": 26, "at 4° from the normal to the bc plane": "over 50"}, "hole_density_of_states_mass_mₑ": 9.0, "effective_density_of_valence_states_at_300_K_per_cm3": 6.8e+20, "valence_top_at": "Γ", "distance_to_the_next_valence_band_eV": 0.27}, "structure": {"cell": {"a": 8.982, "b": 9.226, "c": 9.559, "alpha": 78.93, "beta": 81.56, "gamma": 66.11}, "sites": [["Ga", "2i", 0.0443, 0.1503, 0.0681], ["Si", "2i", 0.1934, 0.1223, 0.6566], ["Si", "2i", 0.2603, 0.6827, 0.2467], ["C", "2i", 0.1254, 0.1579, 0.4726], ["C", "2i", 0.1291, 0.6638, 0.8546], ["C", "2i", 0.249, 0.2918, 0.6758], ["C", "2i", 0.2741, 0.125, 0.0671], ["C", "2i", 0.2342, 0.4873, 0.2858], ["C", "2i", 0.3175, 0.7245, 0.4111], ["C", "2i", 0.3729, 0.9274, 0.6869], ["C", "2i", 0.4249, 0.6776, 0.1014], ["As", "2i", 0.0165, 0.8874, 0.1687], ["H", "2i", 0.0265, 0.2757, 0.4534], ["H", "2i", 0.0825, 0.0686, 0.454], ["H", "2i", 0.1432, 0.4056, 0.6678], ["H", "2i", 0.0989, 0.6558, 0.7506], ["H", "2i", 0.138, 0.5528, 0.9255], ["H", "2i", 0.1509, 0.4834, 0.3806], ["H", "2i", 0.2254, 0.1581, 0.392], ["H", "2i", 0.1858, 0.466, 0.1967], ["H", "2i", 0.224, 0.7354, 0.4999], ["H", "2i", 0.2982, 0.2739, 0.7784], ["H", "2i", 0.2811, 0.2428, 0.0504], ["H", "2i", 0.2485, 0.6712, 0.8411], ["H", "2i", 0.3228, 0.0618, 0.1698], ["H", "2i", 0.3414, 0.303, 0.5909], ["H", "2i", 0.34, 0.8348, 0.3891], ["H", "2i", 0.3537, 0.0585, -0.0164], ["H", "2i", 0.346, 0.8284, 0.6667], ["H", "2i", 0.3516, 0.3878, 0.3059], ["H", "2i", 0.4095, 0.9007, 0.7961], ["H", "2i", 0.4017, 0.6488, 0.0034], ["H", "2i", 0.4379, 0.7926, 0.0765], ["H", "2i", 0.4304, 0.6265, 0.4459], ["H", "2i", 0.4778, 0.9319, 0.6143], ["H", "2i", 0.4582, 0.4134, 0.8639]], "relaxed_in": "r²SCAN+rVV10", "starting_structure": "a calculated one from the Materials Project"}, "ground_state": {"method": "r²SCAN+rVV10", "program": "dft", "energy_above_hull_meV_per_atom": 69, "magnetic_order": "none"}, "notes_on_the_results": {"notes": ["Holes, whose edge lies at Γ: 6.62 mₑ at 8° from b, 26.5 at 12° from the normal to the ab plane and 240 at 4° from the normal to the bc plane, with a harmonic mean of 15.5. Their density-of-states mass, with all bands and valleys, is 9.03 mₑ. At the edge's own wavevector, the next band lies 0.36 eV lower. Among the states within 0.1 eV of the edge, that vertical distance falls to about 0.27 eV."], "on_the_method": {"known_error": "We have no test on crystals of molecules or on bands as narrow as its holes', whose masses depend strongly on the functional, and whose real carriers often hop as small polarons."}}, "run_times": {"this_property": ["r²SCAN+rVV10 single point with band energies, 5 runs (72 atoms, 18 k-points): from 25 s (bands at 177 k-points) to 61 s (bands at 320 k-points) on 16 vCPUs, summing to 3.2 min.", "BoltzTraP2, band interpolation and Boltzmann transport (72 atoms, 5 bands, 373 irreducible k-points): 4 s on 4 vCPUs (AMD EPYC).", "Together these used 52 vCPU-minutes."]}}